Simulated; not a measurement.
{"formula": "W3Te2Se4", "space_group": "P-6m2", "property": "band gap under pressure", "method": {"name": "r²SCAN+rVV10, from cells of slightly less and more volume with the shape and atoms relaxed, at 0 K", "program": "dft", "known_error": "In our tests of r²SCAN on nine mostly stiff crystals without moments, the gap's dE/d ln V was on average 1.0 eV from the measured one and its dE/dP 7 meV per GPa, though a soft crystal's error per GPa can be many times that."}, "notes": ["Its molecules, chains or layers are only weakly bound to one another, so the modulus, and any slope per GPa, is rough.", "The slopes leave out spin–orbit coupling, which can change them.", "The remaining notes are on the crystal's structure and ground state.", "Without spin–orbit coupling, a narrow gap in r²SCAN+rVV10 of a compound of Sb, Te, Hg or Tl can be too wide as well as too narrow.", "With spin–orbit coupling a gap in r²SCAN+rVV10 is usually too narrow, so it needn't be nearer the real one than the gap without."], "caution": "Some of these results are doubtful; see the notes after them.", "structure": {"cell": {"a": 3.373, "c": 20.91}, "sites": [["W", "1a", 0, 0, 0], ["W", "2h", "1/3", "2/3", 0.3295], ["Te", "2h", "1/3", "2/3", 0.0893], ["Se", "2g", 0, 0, 0.251], ["Se", "2g", 0, 0, 0.4079]], "relaxed_in": "r²SCAN+rVV10", "starting_structure": "a calculated one from the Alexandria database"}, "values": {"gap_slope_with_pressure_meV_per_GPa": 53.9, "gap_slope_with_log_volume_eV": -1.81, "least_direct_gap_slope_with_log_volume_eV": -1.81, "hydrostatic_bulk_modulus_GPa": 33.6}, "ground_state": {"method": "r²SCAN+rVV10", "program": "dft", "energy_above_hull_meV_per_atom": 50, "band_gap_eV": 0.81, "band_gap_with_spin_orbit_eV": 0.57, "magnetic_order": "none"}, "notes_on_the_results": {"notes": ["With 2% less and more volume (steps of 0.02 in ln V), and the shape and atoms relaxed, the pressure changes by +0.77 and −0.58 GPa, which is a bulk modulus of 33.6 GPa. Each 1% of volume changes a by 0.12% and c by 0.76%.", "The r²SCAN+rVV10 gap changes by +35 meV when squeezed and by −37 meV when stretched, so dE/d ln V is −1.81 eV and dE/dP is 53.9 meV per GPa.", "The gap stays direct, so the least direct gap has nearly the same slope.", "A small strain leads to a lower energy, so the structure may be unstable, and these results are for it with its symmetry kept."]}, "run_times": {"this_property": ["r²SCAN+rVV10 relaxation in a fixed cell, 5 runs (9 atoms, 242 k-points): from 5 s (1 step) to 20 s (2 steps) on 16 vCPUs, summing to 59 s.", "r²SCAN+rVV10 single point with band energies, 3 runs (9 atoms): from 29 s (98 k-points, bands at 34 k-points) to 36 s (98 k-points, bands at 33 k-points) on 4 vCPUs (Intel Xeon), summing to 97 s.", "Together these used 22 vCPU-minutes."]}}